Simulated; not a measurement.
{"formula": "Tl3PuBr2Cl6", "space_group": "C2/m", "property": "relaxed structure and formation energy", "method": {"name": "r²SCAN+rVV10", "program": "dft", "known_error": "On compounds of Pa to Cm in our tests, with or without rVV10, it missed over 50 measured formation enthalpies by 0.07 to 0.08 eV per atom and 147 volumes by 2.2% on average."}, "notes": ["A learned potential took the relaxation's first steps, and DFT finished it. No distortion of lower symmetry was looked for, except any that an order of spins or orbitals brings, so the crystal may be unstable against one.", "The values with spin–orbit coupling rest on a further run, with no atom moved and the spins started along c. All the others leave it out. With Pa to Cm we haven't tested the coupling's effect on the formation energy against measurement, and it can differ much between functionals and between programs.", "The hull is built from a list of measured and predicted phases of these elements, in the same method. Most of those were relaxed by a learned potential and then loosely by DFT, which in a few left the potential's cell as it was.", "In our tests the cohesive energies of Th to Cm missed by up to 1 eV per atom.", "Without spin–orbit coupling, which lowers free atoms of Tl, Pb, Bi and Po, the cohesive energy is too high.", "The density takes Pu's mass number as 244.", "The states at the Fermi level are averaged over about 0.1 eV.", "A label such as Tl1 counts that element's sites, in the structure's order.", "Our list of phases has no other structure of this formula, so none was compared.", "A partly filled 5f shell has several states in r²SCAN, and a calculation can end in one that is up to 0.1 eV per atom above the lowest, with another gap and another ranking of the magnetic orders.", "The moments on plutonium are the spins alone, without the orbital moment, which opposes the spin and is usually as large or larger. The real moments on plutonium, and their order, may be quite different, or they may vanish. With five 5f electrons plutonium's real moment is about 1 μB at most, and with six it is zero, so a larger spin here doesn't mean a larger real moment.", "Plutonium has no stable isotope, so this crystal is radioactive.", "r²SCAN+rVV10 can give a metal moments that are too large, or that the real one lacks, and can choose the wrong order."], "caution": "Some of these results are doubtful; see the notes after them.", "values": {"formation_energy_eV_per_atom": -1.418, "energy_above_hull_meV_per_atom": 90, "cohesive_energy_eV_per_atom": 3.22, "band_gap_eV": 0.0, "states_at_fermi_level_per_eV_per_atom": 0.53, "unenhanced_sommerfeld_coefficient_mJ_per_K2_per_mol_of_atoms": 1.26, "density_g_per_cm3": 5.26, "volume_Å3_per_atom": 32.37, "magnetic_order": "ferromagnetic", "kind_of_order_is_decided_in_this_method": false, "net_moment_μB_per_formula_unit": 4.57, "formation_energy_with_spin_orbit_eV_per_atom": -1.383, "band_gap_with_spin_orbit_eV": 0.0, "states_at_fermi_level_with_spin_orbit_per_eV_per_atom": 0.58, "dimensions_of_bonding": 3, "is_polar": false, "nearest_neighbours_Å": {"Pu–Cl": 2.63, "Tl–Br": 2.71, "Tl–Cl": 2.89}, "neighbours": {"Tl1": "2 Br at 2.71 Å and 4 Cl at 2.89 Å", "Tl2": "4 Cl (2 at 3.13 and 2 at 3.15 Å) and 2 Br at 3.21 Å [TlCl₄Br₂ octahedron, angles 71 to 109°]", "Pu": "6 Cl (2 at 2.63 and 4 at 2.65 Å) [PuCl₆ octahedron]", "Br": "3 Tl (1 at 2.71 and 2 at 3.21 Å)", "Cl1": "1 Pu at 2.63 Å and 2 Tl at 3.15 Å", "Cl2": "1 Pu at 2.65 Å and 2 Tl at 2.89 and 3.13 Å"}, "lowest_mixture_of_other_formulas": [{"formula": "Tl2PuCl6", "space_group": "P2_1/c", "share_of_atoms": 0.75, "formation_energy_eV_per_atom": -1.772, "structure_is_by_analogy": true}, {"formula": "Tl2Br3", "space_group": "C2/c", "share_of_atoms": 0.139, "formation_energy_eV_per_atom": -0.826, "structure_is_from": "the Materials Project"}, {"formula": "TlBr3", "space_group": "C2/m", "share_of_atoms": 0.111, "formation_energy_eV_per_atom": -0.577, "structure_is_by_analogy": true}], "energy_above_that_mixture_meV_per_atom": 90}, "structure": {"cell": {"a": 15.847, "b": 8.214, "c": 5.975, "beta": 92.71}, "sites": [["Tl", "2a", 0, 0, 0], ["Tl", "4f", 0.25, 0.25, 0.5], ["Pu", "2d", 0, 0.5, 0.5], ["Br", "4i", 0.1512, 0, 0.806], ["Cl", "4i", 0.361, 0, 0.243], ["Cl", "8j", 0.0696, 0.2666, 0.2635]], "relaxed_in": "r²SCAN+rVV10", "before_relaxation": {"source": "a calculated one from the Alexandria database", "space_group": "C2/m", "cell": {"a": 15.95, "b": 8.703, "c": 6.335, "beta": 90.66}, "sites": [["Tl", "2a", 0, 0, 0], ["Tl", "4f", 0.25, 0.25, 0.5], ["Pu", "2d", 0, 0.5, 0.5], ["Br", "4i", 0.1627, 0, 0.7867], ["Cl", "4i", 0.3652, 0, 0.2679], ["Cl", "8j", 0.0691, 0.2883, 0.271]]}}, "notes_on_the_results": {"notes": ["Through its 2 Br and 4 Cl, Tl1 shares corners with 8 Tl (Tl–Cl/Br–Tl 122 to 135°) and 4 Pu. Through its 2 Br and 4 Cl, Tl2 shares edges with 2 Tl and 2 Pu, and corners with 4 Tl (Tl–Cl/Br–Tl 122 to 135°). Through its 6 Cl, Pu shares edges with 4 Tl, and corners with 4 Tl.", "The formation energy is relative to hcp Tl, distorted δ-Pu (not its usual form, antiferromagnetic in r²SCAN+rVV10, unlike the real metal), solid Br₂ and Cl₂ molecules.", "The magnetic order is undecided, since the lowest states are too close to rank with confidence.", "A distortion to a lower symmetry strains the crystal by up to 1.1% and shifts atoms by up to 0.04 Å, which is averaged out in the structure that is given.", "Its Fermi level lies about 0.4 eV above a gap of about 0.5 eV, with 1 electron between them for every 12 atoms. r²SCAN puts the filled 5f levels of plutonium too high and the empty ones too low, which can close a gap, and then makes its magnetic order unreliable. Such salts are usually insulators, so the real crystal may well have a gap."]}, "run_times": {"relaxation_and_ground_state": ["The learned potential PET-OMat, first guess at the structure, which DFT may not use (12 atoms): 7 s on 4 vCPUs (AMD EPYC).", "r²SCAN+rVV10 single point (12 atoms, 24 k-points, spin-polarised): 4.5 min on 4 vCPUs (Intel Xeon).", "r²SCAN+rVV10 single point, 11 runs (spin-polarised): from 44 s (24 atoms, 45 k-points, light settings) to 6.2 min (12 atoms, 252 k-points) on 16 vCPUs, summing to 19 min.", "r²SCAN+rVV10 relaxation, 7 runs (spin-polarised): from 3.6 min (12 atoms, 288 k-points, 2 steps) to 45 min (24 atoms, 60 k-points, 9 steps) on 16 vCPUs (Intel Xeon), summing to 1.8 h.", "r²SCAN+rVV10 single point with band energies, 3 runs (12 atoms, 252 k-points, spin-polarised): from 4.5 min (bands at 81 k-points) to 5.9 min (bands at 357 k-points) on 16 vCPUs (Intel Xeon), summing to 15 min.", "r²SCAN+rVV10 single point with density of states (12 atoms, 60 k-points, 480-point k-mesh for the density of states, spin-polarised): 2.0 min on 16 vCPUs (Intel Xeon).", "r²SCAN+rVV10+SOC single point with density of states (12 atoms, 60 k-points, 480-point k-mesh for the density of states): 12 min on 16 vCPUs (Intel Xeon).", "Together these used 42 vCPU-hours."]}}